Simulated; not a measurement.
{"formula": "Y2CdS4", "space_group": "Fd-3m", "property": "refractive index and optical absorption", "method": {"name": "r²SCAN+rVV10 by independent particles, moved to HSE06's gap, without excitons, local fields, phonons or spin–orbit coupling", "program": "dft", "known_error": "In our tests on 54 crystals with direct gaps over 1.2 eV, it missed the refractive index measured below the gap by 3% on average, while Abbe numbers were about a quarter too high, and absorption near the edge was often only half the measured."}, "notes": ["The onsets share the error of HSE06's gap. In our tests on 150 semiconductors to which it gave 1 to 4 eV, HSE06 missed the measured gap by 0.3 eV on average, and was up to about 1 eV too narrow in ionic ones.", "The remaining notes are on the crystal's structure and ground state.", "The gap in r²SCAN+rVV10 is typically 20 to 30% too narrow, by our tests."], "caution": "Some of these results are doubtful; see the notes after them.", "structure": {"origin_choice": 2, "cell": {"a": 11.206}, "sites": [["Y", "16c", 0, 0, 0], ["Cd", "8b", 0.375, 0.375, 0.375], ["S", "32e", 0.2434, 0.2434, 0.2434]], "relaxed_in": "r²SCAN+rVV10", "starting_structure": "a calculated one from the Materials Project"}, "values": {"refractive_index_at_long_wavelengths": 2.33, "electronic_permittivity": 5.45, "refractive_index_at_589_nm": 2.5, "abbe_number": null, "onset_of_direct_absorption_at_1_per_μm_eV": 2.44, "onset_above_band_gap_eV": 0.34, "onset_of_direct_absorption_at_10_per_μm_eV": 3.84, "direct_absorption_at_589_nm_per_μm": 0.17, "efficiency_of_an_ideal_solar_cell_0.5_μm_thick_by_direct_absorption_percent": 12.3}, "ground_state": {"method": "r²SCAN+rVV10", "program": "dft", "energy_above_hull_meV_per_atom": 6, "magnetic_order": "none"}, "notes_on_the_results": {"notes": ["Every transition is moved up by 0.56 eV, which makes the least direct gap 2.10 eV, as in HSE06. That is also its band gap.", "The transition across r²SCAN+rVV10's least direct gap, at Γ, is allowed: its Kane energy 2|p|²/m is 1.13 eV, as a mean over polarisations. That is summed over the 3 transitions within about 0.03 eV of the lowest.", "Direct absorption that is under 1 per μm, but can still matter in a thick piece, begins at the least direct gap of 2.10 eV.", "Up to 9 eV, the mean ε₂, smoothed, has peaks of 9.1 at 4.6 eV and 9.9 at 7.4 eV.", "Light of 589 nm lies above the direct gap, so the index there is the real part of a complex one, which we haven't tested and which can change fast with the wavelength. The index rises by 0.0941 from 656 to 486 nm, for an Abbe number of 16.0, which doesn't count, since the crystal absorbs at or near those wavelengths.", "Sunlight (AM1.5G) offers 12.5 mA/cm² above the band gap of 2.10 eV, of which a film 500 nm thick on a mirror, with no reflection at its front, absorbs 7.5. With only the radiative loss of a perfect absorber with that gap, a film's efficiency would be 12.3%.", "The remaining notes are on the crystal's structure and ground state.", "Learned potentials relaxed some other structures of this formula and put them higher, and DFT didn't calculate them, so one may still be lower."]}, "run_times": {"this_property": ["HSE06 single point with band energies (14 atoms, 3×3×3 k-mesh, bands at 1 k-point): 17 s on 16 vCPUs (AMD EPYC).", "r²SCAN+rVV10 single point with independent-particle optics, 2 runs (14 atoms, 4×4×4 k-mesh): 21 s (1 k-point for the optics, 45 empty bands) and 2.3 min (85 empty bands) on 4 vCPUs (AMD EPYC).", "Together these used 15 vCPU-minutes."]}}